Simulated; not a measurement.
{"formula": "YAg2", "space_group": "I4/mmm", "property": "phonon spectrum", "method": {"name": "harmonic phonons by finite displacements in r²SCAN", "program": "The DFT code for the forces and phonopy 4.13 for the interpolation, with our own scripts for the force constants and sums", "known_error": "In our tests on crystals that r²SCAN makes metals without moments, the entropy at 298 K was typically 2% from the measured one and at worst 13% too low (13 crystals), the highest optical frequency at Γ, without any longitudinal shift, typically 4% and at worst 14% (14), and the zone's boundary wasn't tested."}, "notes": ["The force constants are from frozen waves at 10 distinct wavevectors, on a superlattice that is at least 10 Å across.", "The electrons are smeared by 0.15 eV, which weakens any anomaly that comes from the Fermi surface.", "The sums over the modes are given whether or not the crystal survives to each temperature, and leave out anharmonicity, thermal expansion and the electrons' part.", "The k-points can move a metal's low modes far: in our tests a denser mesh raised one by half in one metal, and made a large imaginary one real in another.", "An instability that the Fermi surface causes between the calculated wavevectors could be missed, as could a weak one to a uniform strain.", "The Debye temperature is that of a Debye spectrum with the same mean frequency, and can lie far from the usual one, which rests on the sound waves.", "The dispersion's lines are in the reciprocal axes of the conventional cell, and run from Γ up to the wave that doubles the primitive cell. A point with * is interpolated, which is least sure for the lowest branches, and can make a real mode imaginary.", "Wavevectors q are in the reciprocal axes of the conventional cell."], "caution": "The crystal's structure or ground state is in some doubt; see the notes after the results.", "values": {"has_imaginary_modes": false, "highest_frequency_cm-1": 182, "optical_frequencies_at_gamma_cm-1": [103, 103, 118, 142, 142, 170], "frequencies_at_zone_boundary_cm-1": {"q = (1/2, 1/2, 0)": [34, 70, 79, 80, 98, 110, 153, 170, 175], "q = (0, 0, 1)": [60, 60, 81, 81, 105, 106, 143, 143, 156], "q = (1/2, 0, 1/2)": [65, 81, 83, 89, 89, 109, 116, 164, 182]}, "dispersion_cm-1": {"(ζ, 0, 0)": {"ζ = 0": [0, 0, 0, 103, 103, 118, 142, 142, 170], "ζ = 1/4*": [44, 58, 67, 95, 100, 103, 130, 165, 168], "ζ = 1/2": [65, 79, 88, 88, 91, 105, 116, 164, 182], "ζ = 3/4*": [70, 71, 71, 84, 103, 111, 135, 159, 161], "ζ = 1": [60, 60, 81, 81, 105, 106, 143, 143, 156]}, "(ζ, ζ, 0)": {"ζ = 0": [0, 0, 0, 103, 103, 118, 142, 142, 170], "ζ = 1/8*": [21, 31, 63, 97, 104, 106, 146, 148, 169], "ζ = 1/4": [33, 53, 83, 86, 105, 107, 157, 157, 164], "ζ = 3/8*": [34, 65, 77, 81, 101, 113, 157, 166, 170], "ζ = 1/2": [34, 70, 79, 80, 98, 110, 153, 170, 175]}, "(0, 0, ζ)": {"ζ = 0": [0, 0, 0, 103, 103, 118, 142, 142, 170], "ζ = 1/4*": [18, 18, 37, 101, 101, 117, 143, 143, 169], "ζ = 1/2": [35, 35, 70, 95, 95, 113, 143, 143, 166], "ζ = 3/4*": [51, 51, 87, 87, 95, 109, 143, 143, 160], "ζ = 1": [60, 60, 81, 81, 105, 106, 143, 143, 156]}}, "density_of_states": {"bin_width_cm-1": 10, "percent_of_modes": [0, 0, 0, 2, 3, 5, 8, 7, 18, 10, 12, 1, 1, 3, 4, 7, 11, 5, 1]}, "mean_frequency_cm-1": 107, "mean_frequency_by_element_cm-1": {"Y": 140, "Ag": 91}, "debye_temperature_of_the_mean_frequency_K": 205, "widest_gap_cm-1": 0, "zero_point_energy_meV_per_atom": 19.9, "vibrational_free_energy_meV_per_atom": {"50 K": 19, "100 K": 12, "200 K": -16, "298 K": -56, "600 K": -222, "1000 K": -503}, "vibrational_entropy_J_per_K_mol_atoms": {"50 K": 7.0, "100 K": 18.7, "200 K": 34.1, "298 K": 43.7, "600 K": 60.9, "1000 K": 73.6}, "isochoric_heat_capacity_J_per_K_mol_atoms": {"50 K": 12.6, "100 K": 20.3, "200 K": 23.6, "298 K": 24.3, "600 K": 24.8, "1000 K": 24.9}, "isochoric_specific_heat_at_298_K_J_per_g_K": 0.24, "mean_on_site_force_constant_N_per_m": {"Y": 110, "Ag": 58}, "rms_displacement_along_one_axis_at_298_K_Å": {"Y": 0.089, "Ag": 0.109}, "rms_displacement_along_one_axis_at_0_K_Å": {"Y": 0.04, "Ag": 0.044}, "rms_displacement_by_axis_at_298_K_Å": {"Y": {"c": 0.088, "perpendicular to c": 0.089}, "Ag": {"c": 0.096, "perpendicular to c": 0.115}}}, "structure": {"cell": {"a": 3.715, "c": 9.226}, "sites": [["Y", "2a", 0, 0, 0], ["Ag", "4e", 0, 0, 0.3291]], "relaxed_in": "r²SCAN", "starting_structure": "a calculated one from the Materials Project"}, "ground_state": {"method": "r²SCAN", "program": "dft", "energy_above_hull_meV_per_atom": 0, "magnetic_order": "none"}, "notes_on_the_results": {"notes": ["The zone's boundary is listed only where a wave doubles the cell. The softest mode there has 88% of its kinetic energy on Ag and 12% on Y, and moves the atoms mostly perpendicular to c. Ag moves furthest.", "The spectrum has no gap wider than 6 cm⁻¹.", "The remaining notes are on the crystal's structure and ground state.", "Learned potentials relaxed some other structures of this formula and put them higher, and DFT didn't calculate them, so one may still be lower."]}, "run_times": {"this_property": ["r²SCAN single point (3 atoms, 2,304 k-points): 14 s on 4 vCPUs (AMD EPYC).", "r²SCAN single point, 25 runs: from 19 s (3 atoms, 2,304 k-points) to 99 s (12 atoms, 576 k-points) on 16 vCPUs (AMD EPYC), summing to 18 min.", "phonopy, phonon spectrum and thermal properties from given force constants (3 atoms): 2 s on 4 vCPUs (AMD EPYC).", "phonopy, phonon density of states from given force constants (3 atoms): 1 s on 4 vCPUs (AMD EPYC).", "phonopy, phonon dispersion from given force constants (3 atoms): 1 s on 4 vCPUs (AMD EPYC).", "Together these used 4.7 vCPU-hours."]}}